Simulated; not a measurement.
{"formula": "Sc6As2Se3S", "space_group": "C2/m", "property": "band gap", "method": {"name": "HSE06, without phonons or spin–orbit coupling", "program": "dft", "known_error": "In our tests HSE06 closed several narrow gaps, of up to 0.3 eV, and an optical one of 0.75 eV. A zero can also be false where the real crystal has a lower symmetry."}, "notes": ["The calculation keeps the crystal's symmetry, so it could miss a gap that needs orbitals or charges to order, or atoms to pair."], "values": {"band_gap_eV": 0.0}, "structure": {"cell": {"a": 16.792, "b": 3.827, "c": 7.701, "beta": 103.83}, "sites": [["Sc", "4i", 0.1587, 0, 0.5875], ["Sc", "4i", 0.1687, 0, 0.0744], ["Sc", "4i", 0.497, 0, 0.2685], ["As", "4i", 0.3334, 0, 0.1681], ["Se", "2a", 0, 0, 0], ["Se", "4i", 0.3329, 0, 0.6659], ["S", "2c", 0, 0, 0.5]], "relaxed_in": "r²SCAN", "starting_structure": "a calculated one from the Alexandria database"}, "ground_state": {"method": "r²SCAN", "program": "dft", "energy_above_hull_meV_per_atom": 21, "band_gap_eV": 0.0, "magnetic_order": "none"}, "run_times": {"this_property": ["HSE06 single point with band energies (12 atoms, 80 k-points, bands at 11 k-points): 46 s on 16 vCPUs (AMD EPYC)."]}}